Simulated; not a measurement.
{"material": "amorphous SiO₂/largely crystalline HfO₂ with an oxide layer of 50% Mo and 50% Pm", "family": "dipole layers between amorphous silica and largely crystalline hafnia", "design": {"dopant": "Mo", "codopant": "Pm", "share": 50}, "added_cations_1e14_per_cm2": {"Mo": 3.63, "Pm": 3.63}, "method": "Learned potentials made this structure. NEP89 quenched the two films, and PET-MAD relaxed them, and then, with every mass set to 25 u, melted the middle of the stack at 5000 K, held it at 3200 K for 4.5 ps, cooled it to 1400 K in 9 ps and then to 100 K, and relaxed it. r²SCAN in our DFT code at 500 eV (PAW, Γ point, dipole correction) then relaxed it for up to 12 steps, towards 0.12 eV/Å. Atoms tagged 0 stayed where the potentials put them, and those tagged 2 moved as one body. The undoped stacks' and crystalline oxides' values were calculated beforehand in our DFT code, with the same PAW files. A threshold shift is the vacuum step of a blank, which is the same stack with a layer of HfO₂, less this stack's. The learned potential is poor for open 4f shells, so it melted La in place of Pm, and only the DFT relaxation tells the two apart. There Pm is trivalent, with its 4f electrons held in the core, so their levels are left out of the gap.", "check_against_measurements": "This method missed its check: for six elements, differences between mean shifts were 0.32 V off, where 0.25 was allowed and predicting no change gives 0.44. That supports a large change's direction, and not its size. The other quantities are unchecked. No measured shift was compared for Mo. No measured shift was compared for Pm.", "limits": "There is no silicon channel, gate metal or fixed charge, and the layer was put at the interface by hand. The potentials have no explicit long-range electrostatics. PET-MAD's energies favour large dipoles more than r²SCAN's do, so it probably exaggerates differences between layers. The slab's free faces can set its gap. The melt's height is fixed by an assumed volume for each oxide, which the added thickness mostly repeats.", "note": "This is one small glass. Its step scatters from glass to glass by 0.6 to 1.2 V, depending on the layer, so only the mean of many is a prediction. A state's shares are as our DFT code divides it among the atoms, and another division would give other shares.", "caution": "Some of these results are doubtful; see the notes after them.", "zero_of_the_shifts": "The blank only adds HfO₂ to HfO₂, which should shift nothing, yet its vacuum step lies 0.26 ± 0.05 V from that of the stack with no layer, for an unknown cause. So the zero of these shifts is unsure by about that much, and those from the blank were mostly more negative than the measured ones.", "threshold_shift_of_all_cells_V": {"mean": -0.366, "standard_error": 0.074, "cells": 124, "mean_from_the_stack_with_no_layer": -0.095}, "r2SCAN": {"vacuum_step_hafnia_less_silica_eV": -0.798, "slab_gap_eV": 2.61, "highest_filled_state_shares": {"O": 0.94, "Si": 0.0, "Hf": 0.05, "Mo": 0.0, "Pm": 0.01}, "lowest_empty_state_shares": {"O": 0.37, "Si": 0.01, "Hf": 0.02, "Mo": 0.59, "Pm": 0.01}, "threshold_shift_V": -0.553, "largest_force_left_eV_per_angstrom": 0.042, "dopants": {"Mo": {"effective_coordination_number": 4.21, "oxygen_bond_angstrom": 1.801, "share_of_its_oxygens_on_Si": 0.11, "share_of_its_oxygens_on_Hf": 0.44}, "Pm": {"effective_coordination_number": 6.27, "oxygen_bond_angstrom": 2.401, "share_of_its_oxygens_on_Si": 0.2, "share_of_its_oxygens_on_Hf": 0.48}}, "Si_O_Si_bridges": 46, "oxygens_on_one_Si": 4, "O_O_bonds": 0}, "structure_from_the_learned_potentials": {"cell_angstrom": [10.5, 10.5, 30.0], "elements": "O O O O Si O O Si O Si O Si O O O O O Si Si O O Si Si Si O Si O O O Si O O O Si Si O O O Si O Si O O Si O Si O O Si O O O O O Si O O O O O O Si O Si Si O O O Si O O Si O O Hf O O O O O Hf O Hf Hf O O O Hf Hf O Hf Hf O O Hf Hf O O O O O O O O O Hf O O Hf Hf O O O O O O O Hf O O O Hf Hf Hf O Hf Hf O O O Hf O O O Hf O O O Hf O Hf O Hf O Mo Pm Pm O Mo O O O Pm O O Mo O O O O Pm O O O O O O Mo O O", "tags": "11101010110011101010101001111111010100000111000000000001100111001111000111221212221211212222211111112212122121221211212111211122221221122111212211111111111111111111111111", "positions_angstrom": [[3.086, 5.296, 11.633], [7.733, 8.123, 9.914], [9.903, 2.397, 12.102], [5.884, 2.443, 5.574], [0.887, 1.803, 11.625], [0.564, 1.267, 5.489], [7.296, 2.164, 12.118], [8.22, 1.629, 8.374], [9.012, 5.953, 9.16], [4.089, 5.183, 10.376], [4.979, 0.571, 7.339], [3.121, 4.092, 7.756], [2.121, 0.552, 15.753], [0.195, 9.343, 9.625], [9.549, 6.878, 11.469], [8.508, 2.124, 5.334], [6.745, 10.046, 11.687], [9.2, 8.319, 5.951], [1.495, 8.468, 9.085], [8.0, 7.351, 5.345], [5.675, 1.203, 9.712], [5.835, 0.018, 8.592], [7.704, 8.735, 11.487], [1.862, 1.843, 8.851], [3.276, 1.653, 5.705], [4.371, 7.866, 9.104], [8.53, 2.087, 9.864], [3.176, 4.994, 9.069], [0.472, 4.8, 10.785], [1.591, 4.657, 11.957], [8.437, 4.395, 11.209], [9.259, 9.23, 11.7], [7.012, 6.582, 7.622], [9.503, 5.486, 10.638], [3.934, 6.487, 6.243], [3.056, 8.754, 9.454], [9.583, 1.3, 7.57], [5.411, 6.386, 5.549], [4.66, 1.943, 6.523], [0.157, 7.94, 5.302], [6.974, 6.236, 6.021], [1.138, 7.379, 10.308], [3.22, 1.894, 9.768], [8.533, 2.774, 11.312], [1.915, 0.639, 7.759], [9.534, 1.0, 5.967], [1.792, 3.168, 7.888], [2.84, 7.321, 5.384], [8.152, 7.243, 8.582], [7.395, 0.229, 8.186], [2.162, 9.77, 5.498], [4.149, 7.168, 7.685], [7.429, 4.682, 5.702], [3.195, 5.057, 6.468], [1.643, 8.293, 5.881], [4.827, 1.535, 12.031], [4.791, 6.662, 10.159], [9.048, 9.944, 5.7], [7.467, 2.858, 7.616], [7.129, 7.651, 12.585], [4.944, 3.78, 10.557], [6.315, 0.926, 12.463], [4.41, 3.12, 7.613], [1.981, 0.748, 6.114], [4.628, 2.152, 10.504], [0.759, 1.647, 10.003], [5.51, 9.012, 8.998], [1.955, 3.03, 11.959], [7.337, 3.072, 6.008], [9.196, 7.953, 7.554], [1.437, 8.235, 7.478], [10.292, 8.246, 10.849], [5.946, 0.789, 19.484], [0.491, 8.544, 21.035], [2.174, 0.482, 24.27], [0.422, 6.88, 24.695], [2.97, 0.307, 18.493], [2.178, 9.728, 22.686], [7.764, 8.533, 17.163], [5.675, 9.736, 22.683], [9.173, 0.483, 24.268], [5.675, 7.209, 22.884], [9.044, 10.035, 17.01], [5.674, 0.486, 24.267], [0.663, 0.507, 20.281], [6.402, 0.722, 14.078], [5.674, 1.959, 22.877], [0.463, 7.342, 19.05], [7.426, 8.322, 23.166], [7.425, 4.44, 24.64], [5.674, 5.735, 24.271], [0.426, 3.068, 23.168], [3.926, 4.439, 24.643], [7.696, 6.188, 20.584], [7.544, 7.617, 18.907], [0.136, 2.146, 19.086], [9.208, 10.368, 15.149], [9.031, 3.616, 18.846], [5.404, 2.798, 15.386], [3.891, 8.464, 21.116], [0.425, 4.438, 24.64], [9.175, 7.204, 22.874], [2.188, 2.572, 19.44], [7.428, 6.882, 24.693], [7.467, 3.38, 20.86], [7.425, 3.072, 23.166], [2.175, 7.201, 22.88], [0.52, 5.817, 20.375], [3.923, 8.32, 23.17], [9.134, 4.799, 20.526], [7.425, 9.69, 24.641], [0.423, 9.688, 24.637], [5.592, 8.18, 19.137], [2.175, 1.951, 22.879], [5.487, 5.331, 13.432], [1.611, 3.262, 15.58], [3.922, 6.881, 24.698], [7.262, 2.346, 18.92], [9.176, 1.954, 22.879], [9.418, 8.777, 19.045], [3.897, 3.339, 21.089], [2.087, 4.343, 20.494], [3.924, 3.072, 23.168], [2.29, 9.717, 20.537], [7.479, 8.967, 20.871], [4.073, 1.906, 19.574], [2.174, 5.732, 24.272], [5.674, 4.487, 22.685], [3.924, 1.631, 24.694], [3.926, 9.689, 24.644], [8.196, 5.104, 17.048], [7.424, 1.633, 24.692], [9.172, 9.732, 22.683], [5.429, 3.25, 18.915], [5.522, 9.622, 20.557], [9.176, 4.481, 22.682], [0.424, 1.629, 24.698], [3.068, 5.262, 16.061], [9.407, 9.965, 20.638], [3.872, 0.478, 20.945], [9.174, 5.734, 24.266], [10.07, 5.035, 16.03], [0.426, 8.317, 23.166], [2.177, 4.48, 22.687], [6.92, 1.916, 15.497], [0.101, 1.491, 14.612], [3.478, 3.984, 14.216], [0.527, 9.132, 17.037], [2.164, 9.918, 17.054], [2.198, 8.428, 18.978], [1.428, 5.03, 13.481], [1.434, 6.458, 17.492], [3.94, 6.882, 17.707], [5.424, 7.521, 15.034], [3.371, 5.553, 19.572], [1.24, 4.76, 16.594], [8.763, 1.042, 19.573], [3.323, 8.774, 16.45], [9.212, 6.252, 18.445], [10.368, 1.231, 17.369], [5.594, 5.106, 20.406], [6.612, 5.964, 17.991], [7.356, 3.32, 17.043], [0.971, 4.009, 18.161], [7.632, 5.882, 15.186], [8.272, 2.665, 14.715], [7.31, 0.891, 16.997], [6.474, 6.63, 14.045], [1.156, 0.647, 12.66], [0.241, 3.317, 20.996]]}, "structure_after_r2SCAN": {"cell_angstrom": [10.5, 10.5, 30.0], "elements": "O O O O Si O O Si O Si O Si O O O O O Si Si O O Si Si Si O Si O O O Si O O O Si Si O O O Si O Si O O Si O Si O O Si O O O O O Si O O O O O O Si O Si Si O O O Si O O Si O O Hf O O O O O Hf O Hf Hf O O O Hf Hf O Hf Hf O O Hf Hf O O O O O O O O O Hf O O Hf Hf O O O O O O O Hf O O O Hf Hf Hf O Hf Hf O O O Hf O O O Hf O O O Hf O Hf O Hf O Mo Pm Pm O Mo O O O Pm O O Mo O O O O Pm O O O O O O Mo O O", "tags": "11101010110011101010101001111111010100000111000000000001100111001111000111221212221211212222211111112212122121221211212111211122221221122111212211111111111111111111111111", "positions_angstrom": [[3.028, 5.29, 11.65], [7.7, 8.12, 9.868], [9.863, 2.389, 12.086], [5.884, 2.443, 5.574], [0.856, 1.835, 11.577], [0.564, 1.267, 5.489], [7.21, 2.14, 12.013], [8.22, 1.629, 8.374], [8.994, 5.962, 9.196], [4.038, 5.186, 10.398], [4.979, 0.571, 7.339], [3.121, 4.092, 7.756], [2.007, 0.27, 15.29], [0.254, 9.41, 9.667], [9.506, 6.92, 11.506], [8.508, 2.124, 5.334], [6.679, 10.04, 11.45], [9.2, 8.319, 5.951], [1.475, 8.461, 9.084], [8.0, 7.351, 5.345], [5.668, 1.245, 9.668], [5.835, 0.018, 8.592], [7.658, 8.742, 11.419], [1.862, 1.843, 8.851], [3.276, 1.653, 5.705], [4.353, 7.854, 9.114], [8.534, 2.125, 9.844], [3.151, 4.991, 9.072], [0.418, 4.827, 10.883], [1.532, 4.699, 12.057], [8.389, 4.412, 11.241], [9.195, 9.265, 11.628], [7.012, 6.582, 7.622], [9.462, 5.515, 10.69], [3.934, 6.487, 6.243], [3.028, 8.706, 9.491], [9.583, 1.3, 7.57], [5.411, 6.386, 5.549], [4.66, 1.943, 6.523], [0.157, 7.94, 5.302], [6.974, 6.236, 6.021], [1.021, 7.326, 10.211], [3.195, 1.874, 9.774], [8.492, 2.786, 11.305], [1.915, 0.639, 7.759], [9.534, 1.0, 5.967], [1.792, 3.168, 7.888], [2.84, 7.321, 5.384], [8.152, 7.243, 8.582], [7.395, 0.229, 8.186], [2.162, 9.77, 5.498], [4.149, 7.168, 7.685], [7.429, 4.682, 5.702], [3.195, 5.057, 6.468], [1.643, 8.293, 5.881], [4.763, 1.507, 11.979], [4.762, 6.652, 10.17], [9.048, 9.944, 5.7], [7.467, 2.858, 7.616], [7.026, 7.689, 12.5], [4.895, 3.782, 10.558], [6.26, 0.86, 12.307], [4.41, 3.12, 7.613], [1.981, 0.748, 6.114], [4.608, 2.161, 10.47], [0.721, 1.744, 9.961], [5.472, 9.021, 8.99], [1.896, 3.064, 12.017], [7.337, 3.072, 6.008], [9.196, 7.953, 7.554], [1.437, 8.235, 7.478], [10.256, 8.273, 10.833], [5.898, 0.605, 18.984], [0.444, 8.367, 20.447], [2.114, 0.319, 23.697], [0.362, 6.718, 24.121], [2.947, 0.081, 17.96], [2.118, 9.566, 22.112], [7.73, 8.233, 16.572], [5.615, 9.573, 22.109], [9.113, 0.32, 23.695], [5.614, 7.046, 22.31], [8.989, 9.753, 16.467], [5.614, 0.323, 23.693], [0.628, 0.302, 19.666], [6.393, 0.475, 13.866], [5.614, 1.796, 22.303], [0.41, 7.2, 18.421], [7.365, 8.16, 22.593], [7.365, 4.277, 24.066], [5.614, 5.572, 23.698], [0.366, 2.905, 22.595], [3.866, 4.276, 24.069], [7.608, 5.994, 20.046], [7.445, 7.412, 18.371], [0.099, 1.988, 18.55], [9.237, 10.12, 14.648], [8.987, 3.479, 18.307], [5.397, 2.638, 14.933], [3.833, 8.279, 20.548], [0.364, 4.275, 24.066], [9.115, 7.041, 22.3], [2.14, 2.394, 18.876], [7.367, 6.72, 24.12], [7.402, 3.215, 20.322], [7.365, 2.91, 22.592], [2.114, 7.038, 22.306], [0.498, 5.663, 19.766], [3.863, 8.158, 22.596], [9.112, 4.681, 19.975], [7.365, 9.527, 24.068], [0.363, 9.525, 24.063], [5.512, 8.023, 18.529], [2.114, 1.788, 22.305], [5.414, 5.245, 13.131], [1.744, 2.988, 15.168], [3.862, 6.718, 24.125], [7.206, 2.148, 18.499], [9.116, 1.791, 22.305], [9.308, 8.592, 18.503], [3.841, 3.171, 20.526], [2.065, 4.196, 19.9], [3.864, 2.909, 22.594], [2.246, 9.516, 19.971], [7.41, 8.778, 20.308], [4.007, 1.708, 19.039], [2.114, 5.569, 23.698], [5.614, 4.324, 22.111], [3.864, 1.468, 24.121], [3.866, 9.527, 24.07], [8.197, 4.852, 16.622], [7.363, 1.47, 24.118], [9.112, 9.569, 22.11], [5.373, 3.048, 18.413], [5.458, 9.424, 19.995], [9.115, 4.318, 22.108], [0.364, 1.466, 24.124], [3.201, 4.996, 15.709], [9.362, 9.782, 20.082], [3.805, 0.295, 20.41], [9.114, 5.571, 23.692], [9.988, 4.608, 15.548], [0.365, 8.155, 22.592], [2.117, 4.317, 22.113], [6.925, 1.755, 15.186], [0.066, 1.375, 14.417], [3.615, 3.746, 13.953], [0.461, 8.857, 16.619], [2.129, 9.63, 16.571], [2.204, 8.193, 18.41], [1.403, 5.098, 13.572], [1.381, 6.277, 16.844], [3.899, 6.683, 17.178], [5.373, 7.212, 14.997], [3.394, 5.392, 19.04], [1.237, 4.571, 16.001], [8.742, 0.926, 19.15], [3.275, 8.519, 15.912], [9.169, 6.071, 17.936], [10.246, 1.051, 16.843], [5.562, 4.838, 19.836], [6.553, 5.703, 17.542], [7.251, 3.104, 16.633], [0.96, 3.872, 17.603], [7.641, 5.665, 14.767], [8.309, 2.428, 14.402], [7.296, 0.645, 16.61], [6.392, 6.504, 13.835], [1.151, 0.609, 12.501], [0.192, 3.167, 20.418]]}, "notes_on_the_results": {"known_limit": "Where our DFT code holds a lanthanide's 4f shell in the core, it uses pslibrary's PAW files with an added f projector. That projector was set by agreement with VASP, so a repeat in VASP isn't wholly independent. "}, "run_times": ["melt and quench of 2 cells with the learned potential PET-MAD, 64 runs (170 atoms): 2,472 to 7,018 s each on 4 vCPUs (AMD EPYC, Intel Xeon).", "r²SCAN relaxation in our DFT code, 126 runs (170 atoms): 130 to 1,284 s each on 16 vCPUs (AMD EPYC, Intel Xeon).", "HSE06 single point in our DFT code, 4 runs (170 atoms): 498 to 1,972 s each on 16 vCPUs (AMD EPYC, Intel Xeon)."]}